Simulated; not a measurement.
{"formula": "TaNiSe3", "space_group": "Ama2", "property": "one free layer's structure and bands, and the energy to peel it off the crystal", "method": {"name": "r²SCAN+rVV10", "program": "dft", "known_error": "In our tests its exfoliation energies lay within the wide scatter of measurements for three crystals and 35% under the one measurement for a fourth, and of gapless layers only graphene has been compared, whose work function it put 0.3 eV too low."}, "notes": ["The layer's values leave out spin–orbit coupling.", "The shortest contact between the crystal's layers is Se–Se.", "The layer was relaxed with about 14 Å of vacuum between its images, keeping its symmetry, and wasn't tested for distortions or unstable vibrations. Its cell is converged to about 0.3% by its stress, with any steps made between relaxations in fixed cells.", "The space group and the ground state are the bulk crystal's, as are the sizes of the errors in the later notes, though their warnings about the method hold for the layer too."], "caution": "Some of these results are doubtful; see the notes after them.", "values": {"exfoliation_energy_meV_per_Å2": 15.0, "exfoliation_energy_meV_per_atom": 31, "exfoliation_energy_from_a_better_stacking_meV_per_Å2": 26.8, "layer_band_gap_eV": 0.0, "layer_states_at_fermi_level_per_eV_per_atom": 0.56, "layer_work_function_eV": 5.41, "layer_magnetic_order": "none", "layer_thickness_between_outermost_nuclei_Å": 7.89, "layer_strain_when_freed_percent": {"least": -0.2, "greatest": 0.1}, "layer_spacing_in_the_crystal_Å": 10.8, "shortest_contact_between_layers_Å": 3.45}, "structure": {"free_layer": {"layer_group_in_its_standard_setting": "pm2_1n", "cell": {"a": 3.483, "b": 5.969, "gamma": 90.0}, "columns": ["element", "x", "y", "height_Å"], "atoms": [["Ni", 0.5, 0.5836, -2.583], ["Ni", 0.0, 0.0836, 2.583], ["Ta", 0.0, 0.9143, -1.866], ["Ta", 0.5, 0.4143, 1.866], ["Se", 0.0, 0.69, -3.947], ["Se", 0.5, 0.1932, -2.737], ["Se", 0.5, 0.716, -0.392], ["Se", 0.0, 0.216, 0.392], ["Se", 0.0, 0.6932, 2.737], ["Se", 0.5, 0.19, 3.947]], "relaxed_in": "r²SCAN+rVV10"}, "bulk_crystal": {"cell": {"a": 3.49, "b": 21.602, "c": 5.964}, "sites": [["Ni", "4b", 0.25, 0.1319, 0], ["Ta", "4b", 0.25, 0.3359, 0.1672], ["Se", "4b", 0.25, 0.122, 0.3912], ["Se", "4b", 0.25, 0.2327, 0.8649], ["Se", "4b", 0.25, 0.4312, 0.3978]], "relaxed_in": "r²SCAN+rVV10", "starting_structure": "a calculated one from the Alexandria database"}}, "ground_state": {"method": "r²SCAN+rVV10", "program": "dft", "energy_above_hull_meV_per_atom": 102, "magnetic_order": "none"}, "notes_on_the_results": {"notes": ["By an estimate from runs of rigid layers, the crystal would gain 11.8 meV/Å² by sliding its layers to another stacking."]}, "run_times": {"this_property": ["r²SCAN+rVV10 single point, 27 runs (10 atoms): from 18 s (160 k-points, cell with vacuum) to 2.5 min (960 k-points) on 16 vCPUs (Intel Xeon), summing to 40 min.", "r²SCAN+rVV10 relaxation in a fixed cell, 4 runs (10 atoms, 160 k-points, cell with vacuum): from 25 s (5 steps) to 58 s (4 steps) on 16 vCPUs (Intel Xeon), summing to 2.6 min.", "r²SCAN+rVV10 single point with band energies (10 atoms, 160 k-points, bands at 108 k-points, cell with vacuum): 35 s on 16 vCPUs (Intel Xeon).", "Together these used 11 vCPU-hours."]}}